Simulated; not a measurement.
{"formula": "Mg3Cr2O8", "space_group": "C222_1", "property": "band gap", "method": {"name": "HSE06, without phonons or spin–orbit coupling", "program": "dft", "known_error": "In our tests on 44 magnetic insulators of 3d metals, HSE06 missed the measured gap, mostly an edge of absorption, by 0.7 eV on average, and was usually too wide."}, "notes": ["HSE06 can hold up moments and open a false gap in a compound that is really a metal, as many with one d electron or a mixed valence are.", "Coordinates of k are in the reciprocal axes of the conventional cell.", "The remaining notes are on the crystal's structure and ground state.", "The crystal's structure is within 0.1 Å of space group Cmce.", "r²SCAN+U can choose the wrong magnetic order, or give one to a crystal that really has none.", "With a U, an order of the d orbitals can distort a crystal far more than it really does."], "values": {"band_gap_eV": 2.13, "gap_type": "direct", "valence_top_at": "zone-boundary point k = (0.5, 0.5, 0)", "conduction_bottom_at": "zone-boundary point k = (0.5, 0.5, 0)", "least_direct_gap_eV": 2.13, "sizes_of_the_largest_moments_within_atomic_spheres_μB": {"Cr": 0.81}}, "structure": {"cell": {"a": 6.042, "b": 11.382, "c": 8.222}, "sites": [["Mg", "4a", 0.2454, 0, 0], ["Mg", "4b", 0, 0.1376, 0.25], ["Mg", "4b", 0, 0.6334, 0.25], ["Cr", "8c", 0.2492, 0.3788, 0.1202], ["O", "8c", 0.0205, 0.3841, 0.0045], ["O", "8c", 0.0221, 0.1185, 0.5016], ["O", "8c", 0.2448, 0.2484, 0.7276], ["O", "8c", 0.2494, 0.0027, 0.2479]], "relaxed_in": "r²SCAN+U (U = 1 eV on Cr)", "starting_structure": "a guess, made by putting other elements into another crystal's structure, and relaxing or resizing it with learned potentials"}, "ground_state": {"method": "r²SCAN+U", "program": "dft", "energy_above_hull_meV_per_atom": 85, "band_gap_eV": 0.44, "magnetic_order": "ferromagnetic"}, "notes_on_the_results": {"notes": ["Both edges belong to the majority spin.", "The remaining notes are on the crystal's structure and ground state.", "The crystal's relaxation began in space group Cmce with 26 atoms in the primitive cell, and didn't keep that symmetry."]}, "run_times": {"this_property": ["HSE06 single point with band energies (26 atoms, 32 k-points, bands at 2 k-points, spin-polarised): 1.9 min on 16 vCPUs (AMD EPYC)."]}}